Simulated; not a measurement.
{"formula": "Pb(SH)2", "space_group": "Pm", "property": "spin–orbit splittings at the band edges", "method": {"name": "r²SCAN with spin–orbit coupling", "program": "dft", "known_error": "In our tests on 11 semiconductors with no atom heavier than tellurium, r²SCAN's split-off energies were typically 5% under the measured ones (in Carrier and Wei, arXiv:cond-mat/0403409), while its gaps are usually too narrow, and its spin splittings have had only one test against measurement (Sakano et al., arXiv:1205.3005)."}, "notes": ["The bands, and so the gap, were made self-consistent with spin–orbit coupling, with no atom moved.", "Coordinates of k are in the reciprocal axes of the conventional cell.", "The remaining notes are on the crystal's structure and ground state.", "Without spin–orbit coupling, the gap in r²SCAN of a compound of Pb, Bi or Po can be far wider than the real one, as it is in PbTe and Bi₂Te₃.", "With spin–orbit coupling a gap in r²SCAN is usually too narrow, so it needn't be nearer the real one than the gap without."], "caution": "The crystal's structure or ground state is in some doubt; see the notes after the results.", "values": {"r²SCAN_gap_without_the_coupling_eV": 1.72, "r²SCAN_gap_with_the_coupling_eV": 1.15, "valence_top_at": "near k = (0.02, 0.49, 0.48)", "conduction_bottom_at": "near k = (0.49, 0, −0.26)", "valence_spin_splitting_meV": 75, "valence_spin_splitting_coefficient_α_eV_Å": 1.2, "conduction_spin_splitting_meV": 610}, "structure": {"cell": {"a": 4.235, "b": 4.327, "c": 6.041, "beta": 106.89}, "sites": [["Pb", "1a", 0, 0, 0], ["H", "1a", 0.499, 0, 0.5332], ["H", "1b", 0.6108, 0.5, 0.2259], ["S", "1a", 0.8206, 0, 0.5438], ["S", "1b", 0.5035, 0.5, -0.0082]], "relaxed_in": "r²SCAN", "starting_structure": "a calculated one from the Alexandria database"}, "ground_state": {"method": "r²SCAN", "program": "dft", "energy_above_hull_meV_per_atom": 45, "magnetic_order": "none"}, "notes_on_the_results": {"notes": ["Without the coupling, neither edge is a threefold level that lies clear of the other bands, so no split-off energy is given.", "Spins at the valence edge: the band's two branches lie 75 meV apart. The edge lies 0.033 Å⁻¹ from the zone-boundary point k = (0, 0.5, 0.5), where time reversal makes them meet, and 21 meV higher than the band there. Near that point they part by 2αk, with a linear coefficient α of 1.19 eV Å roughly along [1 0 0], 1.09 along [0 1 0], and next to nothing at right angles to both. The spins circle round the point at right angles to k, in Rashba's pattern. Their component along any one axis makes up at most 54% of their squared length, with each direction of k weighted by its splitting squared. Rashba's pattern makes up 100% of the spins' squared length, with the same weights.", "Spins at the conduction edge: the band's two branches lie 613 meV apart, with their spins along [0 1 0]. The edge is a valley away from the k-points at which time reversal makes them meet, so it has no linear coefficient. Of such points the band comes nearest to the edge at the zone-boundary point k = (0, 0.5, 0.5), 375 meV higher, near which its branches part by 2αk, with α of 1.03 eV Å roughly along [3 0 −1], 0.94 along [0 1 0], and next to nothing at right angles to both.", "The remaining notes are on the crystal's structure and ground state.", "The crystal's relaxation moved far from the starting structure."]}, "run_times": {"this_property": ["r²SCAN+SOC single point with band energies (5 atoms, 90 k-points, with a search for the band edges over many further k-points): 9 s on 16 vCPUs (Intel Xeon)."]}}